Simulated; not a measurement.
{"formula": "La2GaAl2", "space_group": "C2/m", "property": "orbital make-up of the electronic states", "method": {"name": "r²SCAN, with Löwdin's projections of the states", "program": "our DFT code", "known_error": "In our tests on 61 crystals, our DFT code and VASP agreed within 0.05 eV on a centre and 1 point on a share nine times in ten, but another choice of orbitals often changes a share by 10 to 60% of itself, and typically moves a centre by 0.1 eV, or by 0.3 for an early metal's d and 0.7 for a metal's p."}, "notes": ["Our DFT code projects the states on free atoms' orbitals, made orthogonal by Löwdin's method, and our own script averages over energy, so counts and shares are approximate.", "A shell's centre is the mean energy of the middle 80% of its filled states, over all its element's atoms, and its marks are the means around their 10% and 90% points. Its count includes its share of the bonds, so a formally empty shell has one too.", "Energies are from the Fermi level, and states are counted down to −12 eV, or −17 for La 5d, Ga 4s, Ga 4p and Al 3p. A shell may have gaps between its marks, so its centre is a mean and needn't be a level. Weight in a distant band can pull a mark far out, and the centre too.", "Densities of states are of both spins, and are converged to about 5%, except beside narrow peaks and in dips. Those at the Fermi level are averaged over about 0.1 eV, so beside a steep edge they take in its tail.", "The rest of the states lies in shells that aren't named, such as most elements' outer s, or in no orbital, as between the atoms. Most metals' empty p shells aren't projected on, so their neighbours' counts and shares take in part of that weight.", "The d shell of La is wide enough to take in part of the neighbours' states, so its weight in the filled states and at the Fermi level can be too high.", "The f shell of La is empty in the free atom, so its count is mixed in from other states, and its weight in the filled states and at the Fermi level depends much on the projection."], "structure": {"cell": {"a": 11.75, "b": 4.384, "c": 11.503, "beta": 117.31}, "sites": [["La", "4i", 0.1165, 0, 0.4076], ["La", "4i", 0.2866, 0, 0.8534], ["Ga", "4i", 0.4418, 0, 0.1877], ["Al", "4i", 0.033, 0, 0.9093], ["Al", "4i", 0.392, 0, 0.384]], "relaxed_in": "r²SCAN", "starting_structure": "a calculated one from the Alexandria database"}, "values": {"filled_shells": {"La 5d": {"electrons_per_atom": 2.1, "centre_eV": -1.45, "lower_mark_eV": -5.2, "upper_mark_eV": -0.2}, "La 4f": {"electrons_per_atom": 0.1, "centre_eV": -1.17, "lower_mark_eV": -3.9, "upper_mark_eV": -0.2}, "Ga 4s": {"electrons_per_atom": 1.0, "centre_eV": -6.6, "lower_mark_eV": -7.7, "upper_mark_eV": -3.4}, "Ga 4p": {"electrons_per_atom": 2.3, "centre_eV": -2.07, "lower_mark_eV": -5.4, "upper_mark_eV": -0.5}, "Al 3p": {"electrons_per_atom": 2.1, "centre_eV": -1.85, "lower_mark_eV": -5.8, "upper_mark_eV": -0.4}}, "states_at_the_fermi_level_per_eV_per_atom": 0.63, "mean_states_per_eV_per_atom_in_ranges_from_the_fermi_level": {"−1.5 to 0 eV": 0.86, "−0.3 to 0 eV": 0.65, "0 to 0.3 eV": 0.62, "0 to 1.5 eV": 0.59}, "shares_at_the_fermi_level_percent": {"La 5d": 62, "Al 3p": 22, "Ga 4p": 6, "La 4f": 4, "the rest": 5}, "states_at_the_fermi_level_per_eV_per_atom_of_its_element": {"La 5d": 0.97, "La 4f": 0.066, "Ga 4s": 0.014, "Ga 4p": 0.19, "Al 3p": 0.35}}, "ground_state": {"method": "r²SCAN", "program": "our DFT code", "energy_above_hull_meV_per_atom": 46, "magnetic_order": "none"}, "notes_on_the_results": {"notes": ["Within 1.5 eV of the Fermi level the density of states, per eV and atom and averaged over about 0.1 eV, is highest (1.14) at −0.45 eV. It stays above half of that from −1.88 to +0.72 eV, which reaches beyond those 1.5 eV. Within 1.5 eV of the Fermi level it is lowest (0.27) at +1.00 eV."]}, "run_times": {"this_property": ["Our DFT code, r²SCAN single point with density of states (10 atoms, 9×9×9 k-mesh, 16×16×16 k-mesh for the density of states): 1.8 min on 16 vCPUs (AMD EPYC)."]}}